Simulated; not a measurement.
{"formula": "CsAlSi3O8", "space_group": "P-1", "property": "relaxed structure and formation energy", "method": {"name": "r²SCAN", "program": "dft", "known_error": "On oxides and halides in our tests, it missed measured formation enthalpies by 0.07 eV per atom and volumes by 1% on average. Its competing phases and elements may have used any of our builds. Put on one zero, their energies agreed within 0.13 meV per atom in nine of ten, but about one magnetic run in fifty ended in another state."}, "notes": ["A learned potential took the relaxation's first steps, and DFT finished it. No distortion of lower symmetry was looked for, except any that an order of spins or orbitals brings, so the crystal may be unstable against one.", "The hull is built from a list of measured and predicted phases of these elements, in the same method. Most of those were relaxed by a learned potential and then loosely by DFT, which in a few left the potential's cell as it was.", "A label such as Si1 counts that element's sites, in the structure's order.", "The formation energy is relative to bcc Cs, fcc Al, diamond Si and O₂ molecules.", "Our list of phases has no other structure of this formula, so none was compared.", "The gap in r²SCAN is typically 20 to 30% too narrow, by our tests."], "structure": {"cell": {"a": 7.319, "b": 7.81, "c": 8.038, "alpha": 109.15, "beta": 105.25, "gamma": 104.8}, "sites": [["Cs", "2i", 0.1609, 0.3053, 0.3015], ["Al", "2i", 0.2161, 0.8125, 0.2078], ["Si", "2i", 0.2319, 0.206, 0.8218], ["Si", "2i", 0.3385, 0.6126, 0.8609], ["Si", "2i", 0.3485, 0.8545, 0.6182], ["O", "2i", 0.0182, 0.1578, 0.8471], ["O", "2i", 0.2186, 0.6512, -0.0006], ["O", "2i", 0.236, 0.0093, 0.6734], ["O", "2i", 0.2598, 0.7368, 0.3909], ["O", "2i", 0.2767, 0.3767, 0.7452], ["O", "2i", 0.2764, 0.6897, 0.6975], ["O", "2i", 0.4085, 0.0396, 0.2859], ["O", "2i", 0.4142, 0.2855, 0.0288]], "relaxed_in": "r²SCAN", "before_relaxation": {"source": "a guess, made by putting other elements into another crystal's structure, and relaxing or resizing it with learned potentials", "space_group": "P-1", "cell": {"a": 7.333, "b": 7.818, "c": 8.04, "alpha": 109.57, "beta": 104.79, "gamma": 104.34}, "sites": [["Cs", "2i", 0.1567, 0.3045, 0.3033], ["Al", "2i", 0.2173, 0.8142, 0.2111], ["Si", "2i", 0.232, 0.2092, 0.8227], ["Si", "2i", 0.3436, 0.6139, 0.8624], ["Si", "2i", 0.3522, 0.8555, 0.6191], ["O", "2i", 0.0177, 0.1586, 0.8454], ["O", "2i", 0.2268, 0.6552, 0.0043], ["O", "2i", 0.243, 0.0134, 0.6779], ["O", "2i", 0.2583, 0.7362, 0.3921], ["O", "2i", 0.2755, 0.3777, 0.7444], ["O", "2i", 0.2833, 0.6942, 0.7021], ["O", "2i", 0.4063, 0.0426, 0.2926], ["O", "2i", 0.4107, 0.2917, 0.0311]]}}, "values": {"formation_energy_eV_per_atom": -3.049, "energy_above_hull_meV_per_atom": 1, "cohesive_energy_eV_per_atom": 6.2, "band_gap_eV": 5.74, "gap_is_direct": false, "least_direct_gap_eV": 5.81, "density_g_per_cm3": 3.18, "volume_Å3_per_atom": 14.93, "magnetic_order": "none", "dimensions_of_bonding": 3, "is_polar": false, "nearest_neighbours_Å": {"Si–O": 1.59, "Al–O": 1.74, "Cs–O": 3.05}, "neighbours": {"Cs": "10 O at 3.05 to 3.39 Å", "Al": "4 O (2 at 1.74 and 2 at 1.75 Å) [AlO₄ tetrahedron]", "Si1, Si2 and Si3": "4 O at 1.59 to 1.65 Å [SiO₄ tetrahedron, angles 105 to 114°]", "O1": "1 Si at 1.60 Å, 1 Al at 1.75 Å (Si–O–Al 144°) and 2 Cs at 3.19 and 3.22 Å", "O2, O4 and O7": "1 Si at 1.59 to 1.60 Å, 1 Al at 1.74 to 1.75 Å (Si–O–Al 132 to 146°) and 1 Cs at 3.05 to 3.34 Å", "O3, O5 and O8": "2 Si at 1.62 to 1.64 Å (129 to 150° apart) and 1 Cs at 3.21 to 3.39 Å", "O6": "2 Si at 1.62 and 1.65 Å (146° apart) and 2 Cs at 3.21 and 3.30 Å"}, "shortest_distances_of_other_pairs_Å": {"Si–Si": 2.96, "Al–Si": 3.06, "Cs–Al": 3.82, "Cs–Si": 3.84}, "lowest_mixture_of_other_formulas": [{"formula": "CsAlSi2O6", "space_group": "I4_1/acd", "share_of_atoms": 0.769, "formation_energy_eV_per_atom": -3.058, "structure_is_from": "the Materials Project"}, {"formula": "SiO2", "space_group": "P3_221", "share_of_atoms": 0.231, "formation_energy_eV_per_atom": -3.021, "structure_is_from": "the Materials Project"}], "energy_above_that_mixture_meV_per_atom": 1}, "notes_on_the_results": {"notes": ["Through its 4 O, Al shares corners with 4 Si. Through their 4 O, Si1 and Si2 each share corners with 1 Al and 3 Si (Si–O–Si 129 to 150°). Through its 4 O, Si3 shares corners with 2 Al and 2 Si (Si–O–Si 146 to 150°). That count leaves out Cs.", "The relaxed crystal is itself among the listed phases, one built by analogy with a form of RbAlSi₃O₈.", "No moments survive from a start with parallel spins.", "The band gap is indirect, from a point near k = (−0.56, 0.3, 0.34) to Γ. The least direct gap lies at Γ. Here k is in the reciprocal axes of the conventional cell."]}, "run_times": {"relaxation_and_ground_state": ["The learned potential PET-MAD, first guess at the structure, which DFT may not use (26 atoms): 18 s on 4 vCPUs (AMD EPYC).", "r²SCAN single point, 2 runs (26 atoms): 8 s (36 k-points, spin-polarised) and 10 s (120 k-points) on 16 vCPUs (AMD EPYC).", "r²SCAN relaxation (26 atoms, 36 k-points, 5 steps): 32 s on 16 vCPUs (AMD EPYC).", "r²SCAN single point with band energies, 2 runs (26 atoms, 36 k-points): 9 s (bands at 30 k-points) and 10 s (bands at 125 k-points) on 16 vCPUs.", "Together these used 20 vCPU-minutes."]}}